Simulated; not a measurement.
{"material": "rock-salt MgO with 1 Be for Mg in 16 formula units, as a (111) film at +1% biaxial strain", "wanted": "its permittivity, soft modes and gap, as a capacitor's dielectric", "series": ["rock-salt MgO with 1 Be for Mg in 16 formula units, as a (hkl) film at +1% biaxial strain: the film's plane changes", "rock-salt MgO with 1 Be for Mg in 16 formula units, as a (111) film under biaxial strain: the strain changes", "rock-salt MgO with n times 1 Be for Mg, with its cations in a quasi-random order, as a (111) film at +1% biaxial strain: the share changes"], "method": "Plane-wave PAW DFT in VASP 6.6.1 (a patched build, r10), at 0 K and without spin, in a neutral periodic cell, Mg₁₅BeO₁₆. It has a cutoff of 600 eV, mostly the GW potentials, a correction for Pulay stress, and 16 k-points, moved a quarter of a step off Γ. The learned potential PET-MAD searched for distortions from 33 shaken starts, and PBEsol relaxed its lowest 2 minima and went on from the lowest. Each functional relaxed the atoms and the lattice itself, and went on downhill wherever a vibration at Γ was unstable, alone or with a strain, whose stiffness was taken from the learned potential. So only distortions with this cell's period were tried. The film is a bulk cell with no surfaces, which can stretch and shear out of its plane. Its strain is counted from the stress-free cell's lattice in the same functional, with the shear that its dopants' order gives it, and is positive in tension. Force constants are by central differences: along all 93 directions in PBEsol, and along the soft and polar ones (5 in r²SCAN+rVV10 and 4 in the LDA) in the others, with PBEsol's between the rest. Optical permittivities and Born charges are by perturbation theory, which VASP doesn't have for meta-GGAs. So each permittivity that is labelled r²SCAN+rVV10 has that functional's structure and forces, but PBEsol's optical part and Born charges on that structure. For fields of 1 MV/cm, the atoms are relaxed at fixed strain under the field's forces on their zero-field Born charges, with the symmetry that the field leaves. Gaps are on a finer mesh through Γ. A hybrid's is for the r²SCAN+rVV10 structure, as PBEsol's gap there plus the hybrid's change from it on a coarse mesh. The dielectric-dependent hybrid is PBE0 with its share of exact exchange set to 1 over PBEsol's mean optical permittivity there.", "definitions": "Permittivities are relative and at fixed strain, for one domain with classical ions at 0 K, and have no part from moving walls, hopping defects or carriers. a, b and c are the conventional axes of the ideal rock-salt structure, as this cell deforms them. Where it shears them, values along a, b and c are along the three perpendicular directions that lie nearest to them. A mean is a third of the trace. A numerical range is for every force constant being 0.1 eV/Å² stiffer or softer, and a permittivity is given as over a value where a direction that carries a dipole is too flat to resolve. The permittivity between two fields is the change in electric displacement over the change in field, each applied to the relaxed cell. An axis's soft mode is the lowest transverse vibration that gives at least a tenth of the ions' permittivity along it, or else the one that gives most. Where several give about a tenth, a slight change in the forces can change which that is. Even with no strain, a film's plane can split equal vibrations, and so their share. A negative frequency is an imaginary one. A polar distortion is one that allows a polarisation which the ions on their ideal sites wouldn't, and may be only a dopant's off-centring. Shifts are from the nearest ideal sites, less the anions' mean shift. Their polarisation has no part from the electrons, and includes that of the atoms that move around a dopant or vacancy, which isn't ferroelectricity. Space groups hold within 0.012 Å, and coordinations are Hoppe's effective ones. A cell's framework is the bonds of the cations on Mg's sites, up to 1.3 times each one's mean length. The cell counts as its phase while it keeps most of the ideal framework's bonds, gains few others, and keeps roughly its shape, so it may be tilted, distorted, or rebuilt around a dopant.", "known_errors": ["Against measurements, where the first method is judged by marks that were set beforehand. In these checks alone, a cell with any polar distortion counts as having a 1/ε of 0, since none of the measured crystals is ferroelectric.", "1/ε of rock-salt oxides at room temperature, in r²SCAN+rVV10, PBEsol and the LDA: 4 values are off by a mean 20%, 32% and 29%, or with signs −18%, −32% and −27% (mark 20%). That passes.", "1/ε between undoped oxides or their axes, in r²SCAN+rVV10, PBEsol and the LDA: 20 changes are off by 23%, 24% and 26% of their mean size (mark 50%); the sign is right in 20, 20 and 20 of 20 (mark 80%). That passes. Scored again afterwards, with each polar cell's own permittivity: 20 changes are off by 24%, 26% and 26% of their mean size; the sign is right in 20, 19 and 20 of 20.", "1/ε with doping or alloying, in rutile, perovskites and MgO, where Al in rutile has only a sign, in r²SCAN+rVV10, PBEsol and the LDA: 7 changes are off by 132%, 122% and 136% of their mean size (mark 50%); the sign is right in 8, 5 and 7 of 10 (mark 80%). That misses. Scored again afterwards, with each polar cell's own permittivity: 7 changes are off by 62%, 72% and 63% of their mean size; the sign is right in 8, 6 and 7 of 10.", "Anatase's soft mode under strain, with no measurement on strained rutile, in r²SCAN+rVV10, PBEsol and the LDA: 3 changes are off by 113%, 121% and 62% of their mean size (mark 50%); the sign is right in 3, 3 and 3 of 3 (mark 100%). That misses.", "The permittivity in a field has no check against measurements for such oxides.", "Undoped oxides' soft modes at room temperature, in r²SCAN+rVV10, PBEsol and the LDA: 11 values are off by a mean 17%, 27% and 15%, or with signs −14%, −27% and −9% (mark 15%). That misses.", "Lattice constants from rutile to RuO₂, IrO₂ and SnO₂, in r²SCAN+rVV10, PBEsol and the LDA: 6 changes are off by 10%, 17% and 16% of their mean size (mark 20%); the sign is right in 6, 6 and 6 of 6 (mark 100%). That passes.", "Undoped oxides' lattice constants at room temperature, in r²SCAN+rVV10, PBEsol and the LDA: 12 values are off by a mean 0.2%, 0.3% and 1.2%, or with signs −0.2%, −0.3% and −1.2% (mark 0.5%). That passes.", "Undoped oxides' optical permittivity, which for the first method is PBEsol's on its structure, in r²SCAN+rVV10, PBEsol and the LDA: 7 values are off by a mean 15%, 16% and 15%, or with signs 15%, 16% and 15% (mark 10%). That misses.", "Undoped oxides' gaps, mostly optical ones, in HSE06, the dielectric-dependent hybrid, r²SCAN+rVV10, PBEsol and the LDA: 18 values are off by a mean 8%, 6%, 29%, 42% and 40%, or with signs −2.6%, 3.0%, −29%, −42% and −40% (mark 10%); 11 changes are off by 38%, 20%, 38%, 48% and 43% of their mean size (mark 50%); the sign is right in 10, 11, 10, 9 and 10 of 11 (mark 80%). That passes.", "Measured films of about Mg₁₃Be₃O₁₆ have a permittivity of 18 (Lee and others), nearly twice MgO's, which this method misses: r²SCAN+rVV10 gives about 9.6, against MgO's 9.5.", "A finer k-mesh moved a soft mode's force constant by up to 0.1 eV/Å² in rutile, anatase and SrTiO₃, which is about 3% of a permittivity of 100, and 30% of one of 1,000. Equivalent axes can differ by as much. Four cases were repeated whole on finer meshes, which moved their gaps by under 1%.", "In the first 63 repeats in Quantum ESPRESSO, with other potentials, PBEsol's 1/ε differed by a median 3%. Soft crystals differed more: KTaO₃'s permittivity was about 330 here and 2,500 there, and BaO's 109 and 75.", "A doped cell is one arrangement, and not an average over them. So the arrangement, and the cell's shape, can decide the sign of a change, and of a trend with the share.", "The learned potential slightly favours polar forms. Of the first 135 cells that were searched again from another seed, two ended lower, by 1 and 4 meV per formula unit. "], "static_permittivity_normal_to_the_film": {"r²SCAN+rVV10": 9.95, "PBEsol": 10.6, "LDA": 10.0}, "static_permittivity_along_a_b_c": {"r²SCAN+rVV10": [10.1, 10.0, 10.1], "PBEsol": [10.8, 10.7, 10.8], "LDA": [10.2, 10.1, 10.2]}, "mean_static_permittivity": {"r²SCAN+rVV10": 10.1, "PBEsol": 10.8, "LDA": 10.2}, "principal_static_permittivities": {"r²SCAN+rVV10": [9.86, 9.98, 10.4], "PBEsol": [10.5, 10.6, 11.2], "LDA": [9.88, 9.99, 10.6]}, "optical_permittivity_along_a_b_c": {"PBEsol on the r²SCAN+rVV10 structure": [3.2, 3.19, 3.2], "PBEsol": [3.22, 3.21, 3.22], "LDA": [3.15, 3.15, 3.15]}, "normal to the film": {"static_permittivity's_numerical_range": {"r²SCAN+rVV10": [9.89, 10.0], "PBEsol": [10.5, 10.7], "LDA": [9.93, 10.1]}, "permittivity_between_fields_of_±1_MV_per_cm": {"r²SCAN+rVV10": 9.95, "PBEsol": 10.6, "LDA": 10.0}, "polarisation_gained_in_each_field_uC_per_cm2": {"r²SCAN+rVV10": [0.79, 0.79], "PBEsol": [0.85, 0.85], "LDA": [0.8, 0.8]}, "energy_stored_in_each_field_J_per_cm3": {"r²SCAN+rVV10": [0.4, 0.4], "PBEsol": [0.43, 0.43], "LDA": [0.4, 0.4]}}, "soft_mode_along_a_b_c_per_cm": {"r²SCAN+rVV10": [380, 380, 380], "PBEsol": [361, 361, 361], "LDA": [380, 380, 380]}, "its_share_of_the_ions'_permittivity": {"r²SCAN+rVV10": [0.13, 0.14, 0.13], "PBEsol": [0.16, 0.16, 0.16], "LDA": [0.17, 0.16, 0.17]}, "the_cell's_lowest_and_highest_optical_vibration_per_cm": {"PBEsol": [189, 703]}, "gap_eV": {"r²SCAN+rVV10": 5.37, "PBEsol": 4.32, "LDA": 4.71, "HSE06": 6.29, "dielectric-dependent hybrid": 7.68}, "dielectric-dependent_hybrid's_share_of_exact_exchange": 0.313, "space_group": {"r²SCAN+rVV10": "Cm, with a polar distortion", "PBEsol": "Cm, with a polar distortion", "LDA": "Cm, with a polar distortion"}, "a_b_c_A": {"r²SCAN+rVV10": [4.199, 4.198, 4.199], "PBEsol": [4.221, 4.22, 4.221], "LDA": [4.17, 4.169, 4.17]}, "angles_deg": {"r²SCAN+rVV10": [90.7, 90.3, 90.7], "PBEsol": [90.7, 90.3, 90.7], "LDA": [90.7, 90.3, 90.7]}, "volume_per_formula_unit_A3": {"r²SCAN+rVV10": 18.5, "PBEsol": 18.8, "LDA": 18.12}, "mean_polar_shift_of_Mg_along_a_b_c_A": {"r²SCAN+rVV10": [0.019, -0.018, 0.019], "PBEsol": [0.019, -0.018, 0.019], "LDA": [0.017, -0.017, 0.017]}, "polarisation_of_the_ions'_shifts_by_formal_charges_uC_per_cm2": {"r²SCAN+rVV10": 12.0, "PBEsol": 11.8, "LDA": 11.3}, "as_a_film": {"normal_along_a_b_c": [0.58, 0.58, 0.58], "mean_stress_in_the_plane_GPa": {"r²SCAN+rVV10": 3.8, "PBEsol": 3.5, "LDA": 3.7}, "energy_over_the_stress-free_cell_meV_per_formula_unit": {"r²SCAN+rVV10": 4.3, "PBEsol": 4.0, "LDA": 4.2}}, "what_explains_them_in_r²SCAN+rVV10": {"by_element": {"Mg": {"mean_bond_A": 2.098, "shortest_bond_A": 2.026, "coordination": 5.9, "largest_shift_A": 0.09, "mean_PBEsol_born_charge_along_a_b_c_e": [1.97, 1.97, 1.97]}, "Be": {"mean_bond_A": 1.659, "shortest_bond_A": 1.655, "coordination": 3.0, "largest_shift_A": 0.64, "mean_PBEsol_born_charge_along_a_b_c_e": [2.01, 2.0, 2.01]}, "O": {"largest_shift_A": 0.15, "mean_PBEsol_born_charge_along_a_b_c_e": [-1.97, -1.97, -1.97]}}, "framework's_bonds": {"ideal": 96, "lost": 3, "new": 0}, "valence_edge": {"over_the_mean_potential_at_the_oxygen_cores_eV": 121.5, "elements'_shares": {"O": 0.98}}, "conduction_edge": {"over_the_mean_potential_at_the_oxygen_cores_eV": 126.87, "elements'_shares": {"O": 0.5, "Mg": 0.44, "Be": 0.06}}}, "changes": {"from": "rock-salt MgO with 1 Be for Mg in 16 formula units, as a (111) film at 0% biaxial strain", "1000 over the static permittivity normal to the film": {"r²SCAN+rVV10": -2.9, "PBEsol": -2.8, "LDA": -2.3, "methods_agree_on_the_sign": "yes"}, "1000 over the mean static permittivity": {"r²SCAN+rVV10": -2.8, "PBEsol": -2.6, "LDA": -1.9, "methods_agree_on_the_sign": "yes"}, "the permittivity between fields of ±1 MV/cm normal to the film": {"r²SCAN+rVV10": 0.28, "PBEsol": 0.3, "LDA": 0.23, "methods_agree_on_the_sign": "too close to tell"}, "the gap, in eV": {"r²SCAN+rVV10": -0.22, "PBEsol": -0.21, "LDA": -0.22, "HSE06": -0.23, "dielectric-dependent hybrid": -0.25, "methods_agree_on_the_sign": "yes"}}, "r²SCAN+rVV10_structure": {"cell_A": [[4.164, 4.144, 4.164], [4.183, 4.198, -4.234], [-4.215, 4.251, -4.215]], "fractional_positions": {"Mg": "0.2501 0.9938 0.7468; 0.0060 0.2500 0.2450; 0.0064 0.9986 0.0089; 0.9986 0.7453 0.7573; 0.9939 0.5062 0.4906; 0.5062 0.2500 0.7468; 0.2502 0.4944 0.2457; 0.2500 0.7489 0.5017; 0.4946 0.0056 0.4901; 0.7446 0.0068 0.2522; 0.7514 0.2500 0.5018; 0.7550 0.5014 0.7575; 0.4939 0.7547 0.2526; 0.5014 0.4932 0.0090; 0.7489 0.7511 0.0006", "Be": "0.2491 0.2500 0.9176", "O": "0.0020 0.9961 0.5067; 0.0208 0.2500 0.7643; 0.9906 0.5097 0.0005; 0.4779 0.0222 0.9926; 0.2503 0.9903 0.2602; 0.5038 0.4981 0.5068; 0.9960 0.7521 0.2527; 0.2501 0.4778 0.7648; 0.2498 0.2500 0.5003; 0.5098 0.2500 0.2607; 0.7519 0.0019 0.7549; 0.4981 0.7479 0.7547; 0.2502 0.7494 0.0015; 0.7481 0.5039 0.2528; 0.7508 0.2500 0.0014; 0.7496 0.7506 0.5009"}}, "run_times": ["a search with the learned potential PET-MAD, 2 runs (32 atoms): 52 to 55 s each on 16 vCPUs (Intel Xeon).", "PBEsol relaxation in VASP, 5 runs (32 atoms): 55 to 150 s each on 32 vCPUs (AMD EPYC, Intel Xeon).", "PBEsol forces on displaced atoms in VASP, 11 runs (32 atoms): 308 to 604 s each on 32 vCPUs (AMD EPYC).", "r²SCAN+rVV10 relaxation in VASP, 2 runs (32 atoms): 354 to 480 s each on 32 vCPUs (AMD EPYC).", "PBEsol permittivity and Born charges by perturbation theory in VASP, 3 runs (32 atoms): 236 to 337 s each on 32 vCPUs (AMD EPYC, Intel Xeon).", "r²SCAN+rVV10 forces on displaced atoms in VASP, 8 runs (32 atoms): 211 to 526 s each on 32 vCPUs (AMD EPYC).", "r²SCAN+rVV10 relaxation under constant forces in VASP, 2 runs (32 atoms): 347 to 470 s each on 32 vCPUs (AMD EPYC, Intel Xeon).", "r²SCAN+rVV10 levels on a fine mesh in VASP (32 atoms): 142 s on 32 vCPUs (AMD EPYC).", "PBEsol relaxation under constant forces in VASP, 2 runs (32 atoms): 85 to 103 s each on 32 vCPUs (AMD EPYC).", "PBEsol levels on a fine mesh in VASP, 3 runs (32 atoms): 62 to 110 s each on 32 vCPUs (AMD EPYC, Intel Xeon).", "LDA relaxation in VASP, 2 runs (32 atoms): 99 to 195 s each on 32 vCPUs (AMD EPYC, Intel Xeon).", "LDA forces on displaced atoms in VASP, 2 runs (32 atoms): 153 to 194 s each on 32 vCPUs (AMD EPYC, Intel Xeon).", "LDA permittivity and Born charges by perturbation theory in VASP (32 atoms): 293 s on 32 vCPUs (AMD EPYC).", "LDA relaxation under constant forces in VASP, 2 runs (32 atoms): 75 to 123 s each on 32 vCPUs (AMD EPYC, Intel Xeon).", "LDA levels on a fine mesh in VASP (32 atoms): 103 s on 32 vCPUs (AMD EPYC).", "HSE06 single point in VASP, 2 runs (32 atoms): 582 to 1,023 s each on 32 vCPUs (AMD EPYC).", "dielectric-dependent hybrid single point in VASP (32 atoms): 676 s on 32 vCPUs (AMD EPYC)."]}